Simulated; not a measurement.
{"formula": "BaTi4O9", "space_group": "Pmmn", "property": "core-level binding energy in X-ray photoemission", "of": {"line": "Ti 2p3/2"}, "method": {"name": "HSE06 without the valence electrons' spin–orbit coupling, with a core electron taken out of one atom in a supercell of 112 atoms, and the valence electrons relaxed (ΔSCF)", "program": "dft", "known_error": "In our tests without moments, this calculation in HSE06 missed 25 measured lines of B to Ti by 0.45 eV on average, mostly on the low side."}, "notes": ["The hole leaves the supercell charged. The DFT code adds 0.33 eV for its periodic images, with the electrons' permittivity of 5.0 to 5.3 that it gives in r²SCAN.", "Counted from the valence band's top, an energy tells as much of that top as of the atom's charge, and a spectrum that is counted from the Fermi level would lie higher.", "The sites of Ti are numbered as the structure lists them, and a value without a site is the mean over its atoms.", "The energies are the calculation's own, with no measured line to set their scale. In the supercell, the DFT code's search for a lower state of the electrons was off. Satellites, vibrations and surfaces are left out.", "The remaining notes are on the crystal's structure and ground state.", "In a wide-gap oxide of Ti, V, Nb, Ta, Mo or W, the gap in r²SCAN is typically 0 to 15% below the measured edge of absorption, by our tests."], "values": {"binding_energy_from_the_valence_band_top_eV": 455.02, "binding_energy_from_the_valence_band_top_by_site_eV": {"Ti1": 454.82, "Ti2": 455.22}, "counted_from": "the valence band's top"}, "structure": {"origin_choice": 2, "cell": {"a": 3.786, "b": 14.571, "c": 6.323}, "sites": [["Ba", "2a", 0.25, 0.25, 0.2118], ["Ti", "4e", 0.25, 0.538, 0.695], ["Ti", "4e", 0.25, 0.6284, 0.248], ["O", "2b", 0.25, 0.75, 0.1604], ["O", "4e", 0.25, 0.0104, 0.3485], ["O", "4e", 0.25, 0.0994, 0.7593], ["O", "4e", 0.25, 0.5956, 0.938], ["O", "4e", 0.25, 0.6511, 0.5431]], "relaxed_in": "r²SCAN", "starting_structure": "a calculated one from the Materials Project"}, "ground_state": {"method": "r²SCAN", "program": "dft", "energy_above_hull_meV_per_atom": 9, "magnetic_order": "none"}, "notes_on_the_results": {"notes": ["The same calculation in plain r²SCAN gives a mean of 457.85 eV. Part of that difference is the core's own, and alike in all of the element's crystals."]}, "run_times": {"this_property": ["HSE06 single point (28 atoms, 16 k-points): 20 s on 16 vCPUs (AMD EPYC).", "r²SCAN DFPT permittivity and Born charges with their ground state (28 atoms, 24 k-points, 24-point k-mesh for the density and further k-points of its own for the field's response): 24 s on 16 vCPUs (AMD EPYC).", "pydefect, image-charge correction: 2 s on 4 vCPUs (Intel Xeon).", "HSE06 ΔSCF core-level binding energy from a ground state and a spin-polarised core-hole run, 2 runs (112 atoms, 4 k-points): 46 to 61 min each on 32 vCPUs (AMD EPYC).", "r²SCAN single point (28 atoms, 16 k-points): 6 s on 4 vCPUs (AMD EPYC).", "r²SCAN ΔSCF core-level binding energy from a ground state and a spin-polarised core-hole run, 2 runs (112 atoms, 4 k-points): 1.9 to 2.4 min each on 16 vCPUs (AMD EPYC).", "Together these used 58 vCPU-hours."]}}